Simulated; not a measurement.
{"formula": "Y2W2Ge2C", "space_group": "C2/m", "property": "electric field gradients and quadrupole couplings", "method": {"name": "r²SCAN", "program": "dft", "known_error": "In our tests on 74 crystals, 83 quadrupole couplings of various elements lay typically 10% from the measured ones, and within 25% four times in five, though small ones can be far off."}, "notes": ["The gradients are for atoms at rest. Vzz is the tensor's principal value of largest size. A coupling is the size of eQVzz/h, for the isotope's tabulated quadrupole moment Q (Stone, IAEA, INDC(NDS)-0833, 2021).", "Spin–orbit coupling is left out, which can move the gradients at and beside W. In our tests it moved some heavy elements' by next to nothing, and Bi's in Bi₂Se₃ by over half.", "We haven't compared a gradient at W with measurement, so the known error doesn't cover it."], "caution": "Some of these results are doubtful; see the notes after them.", "structure": {"cell": {"a": 11.038, "b": 3.866, "c": 7.148, "beta": 123.81}, "sites": [["Y", "4i", 0.4288, 0, 0.7089], ["W", "4i", 0.2055, 0, 0.0781], ["Ge", "4i", 0.1379, 0, 0.658], ["C", "2a", 0, 0, 0]], "relaxed_in": "r²SCAN", "starting_structure": "a calculated one from the Alexandria database"}, "values": {"sites": {"Y": {"Vzz_1e21_V_per_m2": 2.57, "asymmetry": 0.11}, "W": {"Vzz_1e21_V_per_m2": -30.9, "asymmetry": 0.02}, "Ge": {"Vzz_1e21_V_per_m2": 8.79, "asymmetry": 0.48, "Vzz_axis": "at 57° to its shortest bond (to W)", "isotope": "73Ge", "quadrupole_coupling_size_MHz": 41.7, "highest_NQR_line_MHz": 6.81}, "C": {"Vzz_1e21_V_per_m2": -3.29, "asymmetry": 0.44}}}, "ground_state": {"method": "r²SCAN", "program": "dft", "energy_above_hull_meV_per_atom": 51, "magnetic_order": "none"}, "notes_on_the_results": {"notes": ["By Löwdin's projections, Ge's p orbital along the axis of Vzz holds 0.94 electrons, and the two across it 1.10 each on average. These counts move charge from anions to cations, so they compare only between sites with like neighbours, and to about 0.03 electron. In our tests an imbalance of under 0.2 electron followed the gradient poorly.", "At Y, W and C, a coarser mesh of k-points may change the gradient by up to a quarter, or by 0.04 × 10²¹ V/m² where it is small."]}, "run_times": {"this_property": ["r²SCAN single point with electric field gradients, 2 runs (7 atoms): 9 s (1,600 k-points) and 25 s (3,630 k-points) on 16 vCPUs (AMD EPYC).", "r²SCAN single point (7 atoms, 756 k-points): 12 s on 16 vCPUs (AMD EPYC).", "Together these used 12 vCPU-minutes."]}}